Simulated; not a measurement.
{"formula": "SrCa3La2Sb2O12", "space_group": "P1", "property": "elastic stiffness", "method": {"name": "r²SCAN, from the stresses under strains of about 1% with the atoms relaxed, at 0 K", "program": "dft", "known_error": "In our tests of r²SCAN on semiconductors and insulators without moments, the bulk modulus was typically 6% from the measured one (167 crystals), and the shear modulus 4%, mostly too high (57)."}, "notes": ["The constants are the independent ones, in Voigt's notation, with x along a and y in the plane of a and b.", "The first three moduli are a polycrystal's, as Hill's means of Reuss's and Voigt's bounds, and they give the sound speeds and the Debye temperature. The hydrostatic bulk modulus is a single crystal's, in the limit of zero pressure. The minimum conductivity is Cahill's estimate of what vibrations alone would carry in the same solid fully disordered, at high temperature, and isn't the crystal's.", "An elastically stable crystal can still have unstable vibrations.", "The values leave out spin–orbit coupling.", "The remaining notes are on the crystal's structure and ground state.", "The gap in r²SCAN is typically 20 to 30% too narrow, by our tests."], "values": {"bulk_modulus_GPa": 133, "shear_modulus_GPa": 65.7, "young_modulus_GPa": 169, "poisson_ratio": 0.29, "elastically_stable": true, "elastic_constants_GPa": {"C11": 220, "C12": 107, "C13": 85.8, "C22": 217, "C23": 80.3, "C33": 219, "C44": 72.7, "C55": 62.8, "C66": 70.6, "C14": 1.5, "C15": -1.1, "C16": 4.4, "C24": -2.1, "C25": -12.1, "C26": 2.6, "C34": -2.9, "C35": 15.4, "C36": 0.0, "C45": -2.3, "C46": -5.2, "C56": 1.4}, "density_g_per_cm3": 5.51, "hydrostatic_bulk_modulus_GPa": 133, "bulk_modulus_bounds_GPa": [133, 133], "shear_modulus_bounds_GPa": [64.6, 66.8], "universal_anisotropy_index": 0.17, "bulk_over_shear_modulus": 2.03, "young_moduli_along_x_y_z_GPa": [156, 154, 171], "linear_compressibilities_along_x_y_z_per_TPa": [2.27, 2.45, 2.79], "longitudinal_sound_speed_km_per_s": 6.33, "transverse_sound_speed_km_per_s": 3.45, "mean_sound_speed_km_per_s": 3.85, "debye_temperature_K": 477, "minimum_lattice_thermal_conductivity_W_per_m_K": 1.3}, "structure": {"cell": {"a": 5.719, "b": 5.911, "c": 8.215, "alpha": 90.05, "beta": 90.09, "gamma": 90.08}, "sites": [["Sr", "1a", 0.0003, -0.0008, 0.0018], ["Ca", "1a", 0.4883, 0.9548, 0.7495], ["Ca", "1a", 0.5005, 0.4031, 0.5016], ["Ca", "1a", 0.9864, 0.4476, 0.2534], ["La", "1a", 0.4722, 0.5019, -0.0004], ["La", "1a", 0.9754, 0.8988, 0.4981], ["Sb", "1a", 0.4854, 0.9536, 0.2541], ["Sb", "1a", 0.9897, 0.4506, 0.7476], ["O", "1a", 0.1005, 0.4926, 0.5199], ["O", "1a", 0.1749, 0.7249, 0.8073], ["O", "1a", 0.2042, 0.7662, 0.2124], ["O", "1a", 0.2703, 0.2682, 0.8039], ["O", "1a", 0.314, 0.2365, 0.1923], ["O", "1a", 0.3811, 1.0058, 0.4827], ["O", "1a", 0.5756, 0.9071, 0.0221], ["O", "1a", 0.6663, 0.6747, 0.3161], ["O", "1a", 0.7103, 0.6369, 0.6944], ["O", "1a", 0.7704, 0.1334, 0.3021], ["O", "1a", 0.8131, 0.1709, 0.6892], ["O", "1a", 0.8798, 0.4209, 0.9792]], "relaxed_in": "r²SCAN", "starting_structure": "a calculated one from the Materials Project"}, "ground_state": {"method": "r²SCAN", "program": "dft", "energy_above_hull_meV_per_atom": 0, "magnetic_order": "none"}, "run_times": {"this_property": ["r²SCAN relaxation in a fixed cell for the elastic constants, 13 runs (20 atoms, 64 k-points): from 24 s to 39 s (both of those: 5 steps) on 16 vCPUs (AMD EPYC), summing to 6.8 min."]}}